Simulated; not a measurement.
{"formula": "Re3B", "space_group": "Cmcm", "property": "a first look at the mean thermal expansion and, from orthorhombic up, each axis's", "method": {"name": "quasi-harmonic phonons in a learned potential, starting from the crystal as relaxed in r²SCAN", "program": "the learned potential PET-OMat", "settings": {"potential": "PET-OMat"}, "in_general": "The potential, not DFT, relaxes the crystal, whose phonons are calculated with it pulled and pushed. Grüneisen's relation gives the expansion, at the volume of 0 K. A potential's phonons can change erratically with strain. Which axis expands most is often wrong. The potential gives the forces and stresses. Our own scripts relax the crystal and take its compliance and force constants by finite differences, phonopy interpolates those, and the scripts sum over the modes.", "caveats": ["This is the usual orthorhombic Re₃B. A monoclinic form has been made under high pressure, of which we have no coordinates."]}, "caution": "Some of these results are doubtful; see the notes after them.", "values": {"mean_linear_thermal_expansion_at_300_K_by_a_learned_potential_in_10⁻⁶/K": null, "mean_linear_thermal_expansion_from_300_to_1000_K_by_a_learned_potential_in_10⁻⁶/K": null, "mean_Grüneisen_parameter_at_300_K_by_a_learned_potential": null, "thermal_pressure_coefficient_at_300_K_by_a_learned_potential_in_MPa/K": null, "Reuss_bulk_modulus_at_300_K_by_a_learned_potential_in_GPa": null, "heat_capacity_at_constant_pressure_at_300_K_by_a_learned_potential_in_J/(K·mol_of_atoms)": null, "thermal_expansion_along_a_at_300_K_by_a_learned_potential_in_10⁻⁶/K": null, "thermal_expansion_along_b_at_300_K_by_a_learned_potential_in_10⁻⁶/K": null, "thermal_expansion_along_c_at_300_K_by_a_learned_potential_in_10⁻⁶/K": null}, "structure": {"cell": {"a": 2.897, "b": 9.341, "c": 7.279}, "sites": [["Re", "4c", 0, 0.0754, 0.25], ["Re", "8f", 0, 0.3665, 0.0646], ["B", "4c", 0, 0.7542, 0.25]], "relaxed_in": "r²SCAN", "starting_structure": "a measured one from the Crystallography Open Database"}, "notes_on_the_results": {"notes": ["Thermal expansion, quasi-harmonic to first order, in the learned potential PET-OMat, which learned PBE: not settled, since on a structure that the potential relaxed and DFT didn't, the crystal's phonons, averaged over its pulls and pushes, have an imaginary mode of 48i cm⁻¹ at q = (0.02, 0.95, 0.06), which has 97% of its kinetic energy on Re. It may be unstable, or turn so under a slight strain, but a potential can also invent such a mode. Here q is in the reciprocal axes of the conventional cell."]}, "run_times": {"this_calculation": ["The learned potential PET-OMat, relaxation (8 atoms): 9 s on 4 vCPUs (AMD EPYC).", "The learned potential PET-OMat, relaxation, and quasi-harmonic phonons in supercells (8-atom unit cell): 2.0 min on 4 vCPUs (AMD EPYC).", "Together these used 8.8 vCPU-minutes."]}}